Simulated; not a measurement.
{"property": "capture of carriers at a defect's level", "host": "hexagonal La₂O₃", "formula": "La2O3", "space_group": "P-3m1", "defect": "Co on a site of La", "symbol": "Co_La", "level": "(+3/+2)", "series": ["Capture at the levels of Co_La in hexagonal La₂O₃", "Capture at the (+3/+2) level of Co_La in hexagonal La₂O₃, alone and with a neighbouring defect", "Capture at the (+3/+2) level of defects on a site of La in hexagonal La₂O₃", "Capture at the (+3/+2) level of Co on a cation's site, in several hosts"], "method": "Every value is calculated by DFT, and not measured, in our plane-wave PAW DFT code. Each is under its method's name: the screened hybrid HSE06; DD-r²SCAN, which is r²SCAN with a share of 1/ε∞ = 0.225 of unscreened exact exchange; the middle-range hybrid HISS; or plain r²SCAN, whose gap is too narrow. The cell has 120 sites, on r²SCAN's lattice, with one mean-value k-point and smooth cutoffs centred on 510 eV (HSE06 and HISS) and 540 eV (DD-r²SCAN and r²SCAN). Each charge's start came from a search of many sites, shapes and spins in r²SCAN and HSE06. HSE06 relaxed those starts. To find two states that a downhill path joins, one charge's structure is then given the other charge and relaxed. Each method relaxed both states at those spins, and followed each along the line through the minima, with closed shells kept unpolarised. Lower electronic states were searched for at both minima's structures, and not at the other points. The points take a looser SCF tolerance than the default, which moved a test's energy by under 0.2 meV. Where the carrier leaves its orbital on the defect, the difference of the two curves is extended as a straight line. Levels have Kumagai and Oba's correction (Phys. Rev. B 89, 195205), and count from that method's own band edges. The ions beyond the cell are added, as a second vibration that a point charge displaces, to the relaxation energies, Huang–Rhys factors, light, barriers and cross-sections. Cross-sections follow Alkauskas, Yan and Van de Walle (Phys. Rev. B 90, 075202), on each method's anharmonic curves. All take HSE06's electron–phonon coupling with the bands within 26 meV of the edge, uncorrected for the cell's charge, and a point charge's Sommerfeld factor at HSE06's harmonic mean mass. That analysis is by our own code. There is no spin–orbit coupling, dispersion term, vibrational entropy or narrowing of the gap by vibrations.", "lab_check": {"result": "This kind missed most of the marks that were set before it was compared with measurements. Only its levels passed. The figures are HSE06's, mostly for Si, Ge and GaN, and no gate oxide or silicon nitride was checked.", "levels": "Passed in HSE06 and DD-r²SCAN, and missed in the other two. 55 of 57 were found, and missed by 0.13 eV on average (10% of the gap), and by up to 0.67. DD-r²SCAN's missed by 0.13, HISS's by 0.18 and r²SCAN's by 0.28. Differences within a host missed by 0.14 eV, which is 90% of their mean size, though those over 0.2 eV had the right sign in 93% of pairs. The only three in oxides (Ga₂O₃ and ZnO) were all about 0.4 eV too shallow (34 to 71% of their depth). HSE06's gaps of GaN and AlN are 8% too narrow, and the other hybrids' 5 to 16% too wide. Oxides' gaps may be further off.", "relaxation_energies": "Missed. 20 were too large by 0.17 eV on average (53% of the measured mean), as an offset and not a factor, and the other hybrids' were larger still. In GaN about 0.07 eV of that comes from how the measured ones are defined. Changes within a host were good to 28%, and those over 0.1 eV had the right sign in 96% of pairs. Ten phonon energies were 37% too low, largely as they leave out the ions beyond the cell.", "light": "Missed. All 16 energies were too low, by 0.45 eV on average (17%; DD-r²SCAN's missed by 12% and HISS's by 11%) and by up to 1.3 in ZnO, though changes over 0.2 eV within a host all had the right sign. Ten widths in GaN were within 11% on average, but their order was unreliable.", "cross_sections": "Missed badly. 30 of 44 got a value. The 16 that release under three times their relaxation energy were off by a median factor of 10, and by up to 10⁵. The other 14 were off by a median factor of about 6,000, and by up to 10¹⁰ or more, nearly all too low, as were all 7 at attractive centres.", "barriers": "Missed. The cross-sections' own had a value for only 11, which missed by 0.02 eV on average, or as much as their size. Of the 16 classical barriers on the curves, 8 were under 0.1 eV, and the rest were 0.12 to 2.3 eV. So a high barrier or a small cross-section here doesn't show that the real capture is slow."}, "known_error": "A random sample, of 69 levels of 25 defects, was repeated in HSE06 in a cell about twice as large, at one k-point. In gaps over 2 eV the levels moved by 0.3% of the gap on average, the relaxation energies by 1.5% of their mean and the barriers by 5% of theirs. In narrower gaps those were 1.3%, 7% and 27%, the last mostly in a few cases. Cross-sections typically moved under twofold, but at worst by over 10⁵ (in Ge). By the later, fuller set of those repeats, about one in nine distances between the minima, and one in seven Huang–Rhys factors, moved by 10% or more. Searching 26 crossings in all coordinates changed their barriers by about 20% of their mean, and lowered 5 by over 0.1 eV. In a small cell, VASP's HSE06 repeated 172 sums of the two relaxation energies to 0.3% of their mean in the wider gaps, and to 0.5% in the narrower. In one more it ended in another electronic state, and was 55% higher. A barrier that rests on an extended curve is rough. Searching 47 defects again, with three times the random moves, found a state that was over 0.1 eV lower at 5 of their 154 stable charges (3%), all in oxides.", "definitions": "Q is the mass-weighted distance along the straight line from the higher charge's minimum (x = 0) to the lower's (x = 1). A charge's relaxation energy is its energy at the other's structure above its own minimum. Its phonon energy is from the cell's curvature along Q about that minimum, and its Huang–Rhys factor counts the phonons in its relaxation. A barrier on the curves is the least classical energy at which the two states meet, with the carrier at its band's edge. Tunnelling or a crossing off the line can make a real activation energy far lower, and a repulsive centre's field adds to it. Marcus's is (released − λ)²/4λ, for the mean relaxation energy λ, where the two are within twofold. A capture is inverted if it releases more than the final charge's relaxation energy. Light's energies are vertical ones, between the level and that band's edge. They're given where they lie in the gap and both charges keep the carrier on the defect, and don't show that it glows. A width is at half height, for a Gaussian. It takes one vibration along the line for all those in the cell, and so is narrower than they would give wherever soft and stiff ones both take part. A cross-section is for direct capture by many phonons alone, into one final structure, and is the coefficient over √(3kT/m), with the density-of-states mass. It leaves out capture through excited or hydrogen-like states, other vibrations, Auger capture and light, so a real one can be far larger. The carrier is taken to be in its band, though many oxides trap holes by themselves. A host's atom between the sites, with an empty site beside it, has sometimes just swung aside by about 1 Å, with its bonds whole. A small v is a vacancy.", "notes_with_values_in_HSE06_unless_they_name_another_method": ["In this host HSE06 traps a hole with no defect, about 0.29 eV from its band's edge. So a defect binds one only by as much as its level is deeper than that.", "Some of these results are doubtful; see the notes after them."], "band_gap_eV": {"HSE06": 5.24, "DD-r²SCAN": 6.03, "HISS": 5.89, "r²SCAN": 4.23}, "level_above_valence_band_eV": {"HSE06": 0.49, "DD-r²SCAN": 1.02, "HISS": 1.04, "r²SCAN": -0.12}, "distance_between_the_minima_u½Å": {"HSE06": 4.51, "DD-r²SCAN": 4.14, "HISS": 3.71, "r²SCAN": 4.87}, "longest_move_of_an_atom_Å": {"HSE06": 0.43, "DD-r²SCAN": 0.36, "HISS": 0.22, "r²SCAN": 0.59}, "part_of_each_relaxation_energy_from_ions_beyond_the_cell_eV": 0.31, "states": [{"charge": 3, "net_spin_μB": 5, "structure_in_HSE06": "One Co lies 0.69 Å from a 7-fold site of La, with 4 O at 1.79 to 1.83 Å. Of the host's other atoms, these have drawn apart: La–O from 2.45 to 3.30 Å.", "relaxation_is_a_rough_one_from_an_extended_curve_in": "HSE06 and r²SCAN", "relaxation_energy_eV": {"HSE06": 1.0, "DD-r²SCAN": 1.07, "HISS": 1.14, "r²SCAN": 0.6}, "phonon_energy_meV": {"HSE06": 18, "DD-r²SCAN": 20, "HISS": 22, "r²SCAN": 13}, "Huang_Rhys_factor": {"HSE06": 44.0, "DD-r²SCAN": 44.0, "HISS": 42.0, "r²SCAN": 27.0}}, {"charge": 2, "net_spin_μB": 6, "structure_in_HSE06": "One Co lies 0.81 Å from a 7-fold site of La, with 4 O at 1.79 to 1.84 Å.", "relaxation_energy_eV": {"HSE06": 1.18, "DD-r²SCAN": 1.22, "HISS": 1.24, "r²SCAN": 0.76}, "phonon_energy_meV": {"HSE06": 20, "DD-r²SCAN": 22, "HISS": 25, "r²SCAN": 17}, "Huang_Rhys_factor": {"HSE06": 48.0, "DD-r²SCAN": 46.0, "HISS": 42.0, "r²SCAN": 32.0}}], "electron_capture": {"reaction": "Co_La(+3) + e⁻ → Co_La(+2)", "centre": "attractive", "energy_released_eV": {"HSE06": 4.75, "DD-r²SCAN": 5.01, "HISS": 4.85, "r²SCAN": 4.35}, "barrier_rests_on_an_extended_curve_in": "HSE06, DD-r²SCAN, HISS and r²SCAN", "barrier_on_the_curves_eV": {"HSE06": "over 2.5", "DD-r²SCAN": "over 2.5", "HISS": "over 2.5", "r²SCAN": "over 2.5"}, "Marcus's_barrier_eV": {"HSE06": "over 2.5", "DD-r²SCAN": "over 2.5", "HISS": "over 2.5", "r²SCAN": "over 2.5"}, "emitted_light_eV": {"HSE06": 3.57, "DD-r²SCAN": 3.79, "HISS": 3.61, "r²SCAN": 3.58}, "its_width_at_0_K_eV": {"HSE06": 0.42, "DD-r²SCAN": 0.46, "HISS": 0.48, "r²SCAN": 0.35}, "doubts_on_the_cross_section": "In HSE06 the capture releases over three times its relaxation energy, where one vibration gives far too little, and other routes usually take over. The coupling along the line is very weak, as it is where symmetry forbids it, so other vibrations, or a band just past the edge, may carry the capture. An attractive centre often captures much faster through its hydrogen-like states.", "direct_multiphonon_cross_section_at_300_K_cm²": {"HSE06": "under 1e-24", "DD-r²SCAN": "under 1e-24", "HISS": "under 1e-24", "r²SCAN": "under 1e-24"}, "in_HSE06": {"coupling_eV_per_u½Å": 0.0019, "coupling_taken_at": "Co_La(+3)", "Sommerfeld_factor_at_300_K": 19.0}}, "hole_capture": {"reaction": "Co_La(+2) + h⁺ → Co_La(+3)", "centre": "repulsive", "energy_released_eV": {"HSE06": 0.49, "DD-r²SCAN": 1.02, "HISS": 1.04, "r²SCAN": -0.12}, "barrier_rests_on_an_extended_curve_in": "HSE06 and r²SCAN", "barrier_on_the_curves_eV": {"HSE06": 0.08, "DD-r²SCAN": 0.0, "HISS": 0.0}, "Marcus's_barrier_eV": {"HSE06": 0.08, "DD-r²SCAN": 0.0, "HISS": 0.0, "r²SCAN": 0.24}, "absorbed_light_that_frees_the_carrier_eV": {"HSE06": 1.67, "DD-r²SCAN": 2.24, "HISS": 2.28, "r²SCAN": 0.64}, "direct_multiphonon_cross_section_at_300_K_cm²": {"HSE06": 2.3e-19, "DD-r²SCAN": 4e-18, "HISS": 2.8e-18, "r²SCAN": 2.5e-22}, "its_range_among_the_hybrids_in_decades": 1.2, "in_HSE06": {"coupling_eV_per_u½Å": 0.0091, "coupling_taken_at": "Co_La(+3)", "Sommerfeld_factor_at_300_K": 0.0007, "coefficient_at_300_K_cm³_per_s": 1.8e-12, "cross_section_cm²": {"150 K": 6.8e-21, "450 K": 1.1e-18}, "its_activation_energy_near_300_K_eV": 0.11}}, "agreement_between_methods": {"the_level_lies": {"in the gap's lower half": "HSE06, DD-r²SCAN and HISS", "outside the gap": "r²SCAN"}, "the_lower_barrier_on_the_curves_is": {"the hole's": "HSE06, DD-r²SCAN, HISS and r²SCAN"}, "the_electron's_capture_is": {"inverted": "HSE06, DD-r²SCAN, HISS and r²SCAN"}, "the_hole's_capture_is": {"not inverted": "HSE06, DD-r²SCAN, HISS and r²SCAN"}, "range_of_λ_among_the_hybrids_as_percent_of_its_mean": 9}, "atoms_in_HSE06": {"orbital_that_takes_the_carrier": "By Löwdin's projections at x = 0.5 and one k-point, which can make like atoms differ, it has 73% on O6 (mostly p) and 6% on La7 (mostly d), and 7% on the half of the atoms that is furthest from the defect.", "bonds_and_near_distances_that_change_most_Å_from_+3_to_+2": ["La3–O1 3.297 → 2.780", "La6–O1 3.207 → 3.577", "O1–O6 2.84 → 3.19", "O6–La4 2.818 → 2.555", "La7–O6 2.603 → 2.388", "Co1–O6 3.40 → 3.60", "O2–O6 3.03 → 3.22", "O6–La5 2.760 → 2.892", "La5–O7 2.702 → 2.831"], "columns": "atom | place at x = 0, in Å from the defect's middle | move to x = 1, in Å | moments at x = 0 and 1, in μB | Bader charges likewise", "nearest_atoms": ["Co1 | 0.00 0.00 0.00 | 0.02 0.00 -0.12 | 3.26 3.25 | 1.79 1.77", "O1 | 1.46 0.87 0.56 | 0.11 0.00 -0.41 | 0.44 0.45 | -1.16 -1.19", "O2 | -1.54 0.90 0.20 | 0.02 -0.02 -0.08 | 0.41 0.42 | -1.20 -1.20", "O3 | 0.00 -1.79 0.17 | 0.05 0.02 -0.03 | 0.41 0.45 | -1.21 -1.19", "O4 | 0.09 0.06 -1.82 | -0.07 -0.05 -0.14 | 0.32 0.32 | -1.25 -1.25", "O5 | 2.08 -1.26 2.33 | -0.01 0.08 -0.05 | 0.82 0.84 | -0.87 -0.86", "O6 | -0.07 2.46 2.34 | 0.12 0.20 -0.04 | -0.82 0.00 | -0.86 -1.43", "La1 | -0.01 -2.27 -2.54 | 0.00 -0.05 -0.04 | 0.01 0.01 | 2.16 2.15", "La2 | -1.99 1.14 -2.52 | -0.03 0.00 -0.03 | 0.01 0.01 | 2.15 2.15", "O7 | -2.27 -1.29 2.38 | 0.01 -0.04 -0.04 | 0.00 0.00 | -1.43 -1.44", "La3 | 2.03 1.21 -2.67 | 0.00 -0.02 0.10 | 0.01 0.01 | 2.15 2.15", "La4 | 1.99 3.46 0.70 | -0.08 -0.04 0.02 | 0.01 0.01 | 2.16 2.16", "La5 | -2.02 1.05 3.70 | 0.04 0.09 0.00 | 0.00 0.00 | 2.17 2.16", "La6 | 1.96 1.14 3.72 | -0.05 0.09 -0.03 | 0.00 0.00 | 2.17 2.17", "La7 | 0.02 4.66 3.73 | -0.03 -0.08 -0.01 | -0.03 0.00 | 2.15 2.14", "O8 | 0.01 6.91 4.29 | -0.01 0.02 0.03 | -0.02 0.00 | -1.39 -1.40"]}, "curves_in_HSE06": {"columns": "x | Q in u½Å | the cell's energy in eV above its own minimum, of Co_La(+3) | of Co_La(+2). Brackets mark a point that the curve leaves out, as one charge's electrons are changing their state there or before it, and a dash one that wasn't obtained.", "points": ["-1.74 | -7.86 | 2.603 | (3.559)", "-1.30 | -5.86 | 1.411 | (2.372)", "-0.87 | -3.93 | 0.613 | (1.568)", "-0.44 | -1.98 | 0.151 | (1.083)", "0.00 | 0.00 | 0.000 | 0.874", "0.25 | 1.13 | 0.047 | 0.511", "0.50 | 2.26 | 0.180 | 0.235", "0.75 | 3.38 | 0.391 | 0.061", "1.00 | 4.51 | (0.638) | 0.000", "1.38 | 6.24 | (0.798) | 0.161", "1.73 | 7.79 | – | 0.635", "2.04 | 9.22 | – | 1.446", "2.34 | 10.56 | – | 2.659"]}, "host_crystal": {"primitive_cell_Å": ["3.9352 0.0000 0.0000", "-1.9676 3.4080 0.0000", "0.0000 0.0000 6.1270"], "supercell_matrix": [[2, 4, 0], [2, -2, 0], [-1, -2, -2]], "nearest_image_Å": 13.6, "means_over_directions_in_r²SCAN": {"optical_permittivity": 4.45, "static_permittivity": 26.2, "mean_longitudinal_optical_phonon_meV": 64}, "masses_of_one_band_and_valley_in_HSE06": {"electron": {"density_of_states": 1.0, "harmonic_mean": 1.0}, "hole": {"density_of_states": 2.3, "harmonic_mean": 1.9}}}, "notes_on_the_results": {"notes_with_values_in_HSE06_unless_they_name_another_method": ["The search for starts, in HSE06 or r²SCAN, met a state well under its own lowest Co_La(+3), at this charge or another, in which the host had rearranged further or another defect had formed. That state wasn't taken as a start.", "Co_La(+3) has opposed moments, and may be a broken-symmetry stand-in for its true spin state.", "The search for starts, in HSE06 or r²SCAN, met a state well under its own lowest Co_La(+2), at this charge or another, in which the host had rearranged further or another defect had formed. That state wasn't taken as a start.", "In the search for starts Co_La(+2) had another spin within 0.1 eV, so its spin is undecided.", "In HSE06, DD-r²SCAN, HISS and r²SCAN Co_La(+2) changes its electronic state on the way to the conduction band, probably as its remaining hole hops to the carrier's atom. Its curve is extended from before that change.", "In r²SCAN the level lies outside the gap, so one of the two charges would give up its carrier to a band.", "With no defect, this host traps two holes in HSE06 as an O–O bond, and this level is little deeper than that, if at all. "]}, "run_times": ["HSE06 relaxation and search for lower electronic states in our DFT code, 3 runs (120 atoms): 39 to 59 s each on one H100.", "HSE06 in our DFT code: both charges' relaxations, the points of both curves, and the searches for lower electronic states (120 atoms): 316 s on one H100.", "HSE06 relaxation of the perfect supercell, and band edges in the primitive cell, in our DFT code (120 atoms): 19 s on one H200.", "HSE06 electron–phonon couplings with the band edges in our DFT code (120 atoms): 260 s on one H100.", "DD-r²SCAN in our DFT code: both charges' relaxations, the points of both curves, and the searches for lower electronic states (120 atoms): 414 s on one H100.", "DD-r²SCAN relaxation of the perfect supercell, and band edges in the primitive cell, in our DFT code (120 atoms): 19 s on one H200.", "HISS in our DFT code: both charges' relaxations, the points of both curves, and the searches for lower electronic states (120 atoms): 438 s on one H100.", "HISS relaxation of the perfect supercell, and band edges in the primitive cell, in our DFT code (120 atoms): 31 s on one H200.", "r²SCAN in our DFT code: both charges' relaxations, the points of both curves, and the searches for lower electronic states (120 atoms): 1,122 s on 32 vCPUs (AMD EPYC).", "r²SCAN relaxation of the perfect supercell, and band edges in the primitive cell, in our DFT code (120 atoms): 18 s on 32 vCPUs (AMD EPYC)."]}